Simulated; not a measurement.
{"formula": "Co5PtSe12", "space_group": "C2/m", "property": "relaxed structure and formation energy", "method": {"name": "r²SCAN+rVV10", "program": "dft", "known_error": "On layered crystals in our tests, it missed measured formation enthalpies by 0.08 eV per atom and volumes by 1.9% on average. Its competing phases and elements may have used any of our builds. Put on one zero, their energies agreed within 0.13 meV per atom in nine of ten, but about one magnetic run in fifty ended in another state."}, "notes": ["A learned potential took the relaxation's first steps, and DFT finished it. No distortion of lower symmetry was looked for, except any that an order of spins or orbitals brings, so the crystal may be unstable against one.", "The values with spin–orbit coupling rest on a further run, with no atom moved. All the others leave it out.", "The hull is built from a list of measured and predicted phases of these elements, in the same method. Most of those were relaxed by a learned potential and then loosely by DFT, which in a few left the potential's cell as it was.", "In our tests the cohesive energies of 22 transition metals missed by 0.4 eV per atom on average, and a compound carries its elements' errors in proportion.", "The states at the Fermi level are averaged over about 0.1 eV.", "A label such as Co1 counts that element's sites, in the structure's order.", "The formation energy is relative to ferromagnetic fcc Co (lower in r²SCAN+rVV10 than its usual form), fcc Pt and trigonal Se.", "Our list of phases has no other structure of this formula, so none was compared."], "structure": {"cell": {"a": 6.029, "b": 10.443, "c": 10.877, "beta": 100.74}, "sites": [["Co", "2a", 0, 0, 0], ["Co", "4g", 0, 0.3305, 0], ["Co", "4h", 0, 0.1666, 0.5], ["Pt", "2d", 0, 0.5, 0.5], ["Se", "4i", 0.1078, 0, 0.3776], ["Se", "4i", 0.2953, 0, 0.8849], ["Se", "8j", 0.1344, 0.3247, 0.3776], ["Se", "8j", 0.2064, 0.1663, 0.1171]], "relaxed_in": "r²SCAN+rVV10", "before_relaxation": {"source": "a calculated one from the Alexandria database", "space_group": "C2/m", "cell": {"a": 6.238, "b": 10.511, "c": 10.773, "beta": 91.64}, "sites": [["Co", "2a", 0, 0, 0], ["Co", "4g", 0, 0.3324, 0], ["Co", "4h", 0, 0.169, 0.5], ["Pt", "2d", 0, 0.5, 0.5], ["Se", "4i", 0.1473, 0, 0.3821], ["Se", "4i", 0.3223, 0, 0.8875], ["Se", "8j", 0.1765, 0.3243, 0.3801], ["Se", "8j", 0.1779, 0.1666, 0.1129]]}}, "values": {"formation_energy_eV_per_atom": -0.309, "energy_above_hull_meV_per_atom": 68, "cohesive_energy_eV_per_atom": 3.84, "band_gap_eV": 0.0, "states_at_fermi_level_per_eV_per_atom": 0.56, "unenhanced_sommerfeld_coefficient_mJ_per_K2_per_mol_of_atoms": 1.32, "density_g_per_cm3": 7.09, "volume_Å3_per_atom": 18.69, "magnetic_order": "none", "formation_energy_with_spin_orbit_eV_per_atom": -0.31, "band_gap_with_spin_orbit_eV": 0.0, "states_at_fermi_level_with_spin_orbit_per_eV_per_atom": 0.56, "dimensions_of_bonding": 2, "is_polar": false, "nearest_neighbours_Å": {"Co–Se": 2.35, "Pt–Se": 2.49}, "neighbours": {"Co1, Co2 and Co3": "6 Se at 2.35 to 2.38 Å [CoSe₆ octahedron, angles 84 to 95°]", "Pt": "6 Se at 2.49 Å [PtSe₆ octahedron, angles 85 to 95°]", "Se1 and Se3": "2 Co at 2.35 to 2.36 Å and 1 Pt at 2.49 Å", "Se2 and Se4": "3 Co at 2.35 to 2.38 Å"}, "shortest_distances_of_other_pairs_Å": {"Co–Co": 3.45, "Co–Pt": 3.48}, "lowest_mixture_of_other_formulas": [{"formula": "CoSe2", "space_group": "Pnnm", "share_of_atoms": 0.833, "formation_energy_eV_per_atom": -0.363, "structure_is_from": "the Materials Project"}, {"formula": "PtSe2", "space_group": "P-3m1", "share_of_atoms": 0.167, "formation_energy_eV_per_atom": -0.443, "structure_is_from": "the Materials Project"}], "energy_above_that_mixture_meV_per_atom": 68}, "notes_on_the_results": {"notes": ["Through their 6 Se, Co1 and Co2 each share edges with 6 Co. Through its 6 Se, Co3 shares edges with 3 Co and 3 Pt. Through its 6 Se, Pt shares edges with 6 Co.", "The strongest bonds, judged by their lengths, form layers, and the shortest contact between those is Se–Se at 3.38 Å.", "No lower state came from starting with parallel or opposed spins."]}, "run_times": {"relaxation_and_ground_state": ["The learned potential PET-OMat, first guess at the structure, which DFT may not use (18 atoms): 8 s on 4 vCPUs (AMD EPYC).", "r²SCAN+rVV10 single point, 19 runs: from 9 s (18 atoms, 108 k-points, light settings) to 2.2 min (36 atoms, 48 k-points, spin-polarised, light settings) on 16 vCPUs, summing to 13 min.", "r²SCAN+rVV10 relaxation, 3 runs (18 atoms): from 53 s (147 k-points, 5 steps) to 1.9 min (108 k-points, 10 steps) on 16 vCPUs (Intel Xeon), summing to 3.7 min.", "r²SCAN+rVV10 single point with band energies (18 atoms, 144 k-points, bands at 234 k-points): 56 s on 16 vCPUs (Intel Xeon).", "r²SCAN+rVV10 single point with density of states (18 atoms, 75 k-points, 600-point k-mesh for the density of states): 31 s on 16 vCPUs (Intel Xeon).", "r²SCAN+rVV10+SOC single point with density of states (18 atoms, 75 k-points, 600-point k-mesh for the density of states): 3.2 min on 16 vCPUs (Intel Xeon).", "Together these used 5.7 vCPU-hours."]}}